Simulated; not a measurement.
{"formula": "Cs4Mo5O15(P2O7)", "space_group": "C222_1", "property": "refractive index and optical absorption", "method": {"name": "r²SCAN by independent particles, moved to HSE06's gap, without excitons, local fields, phonons or spin–orbit coupling", "program": "dft", "known_error": "In our tests on 54 crystals with direct gaps over 1.2 eV, it missed the refractive index measured below the gap by 3% on average, while Abbe numbers were about a quarter too high, and absorption near the edge was often only half the measured."}, "notes": ["The onsets share the error of HSE06's gap. In our tests on 35 oxides of early transition metals to which it gave over 4 eV, HSE06's gap was always wider than the measured one, mostly an edge of absorption, by 1.0 eV on average.", "Coordinates of k are in the reciprocal axes of the conventional cell.", "The remaining notes are on the crystal's structure and ground state.", "In a wide-gap oxide of Ti, V, Nb, Ta, Mo or W, the gap in r²SCAN is typically 0 to 15% below the measured edge of absorption, by our tests."], "values": {"refractive_index_at_long_wavelengths": 1.81, "electronic_permittivity": 3.27, "refractive_index_at_589_nm": 1.85, "refractive_index_at_589_nm_by_polarisation": {"along a": 1.89, "along b": 1.84, "along c": 1.82}, "birefringence_at_long_wavelengths": 0.062, "birefringence_at_589_nm": 0.063, "abbe_number": 28, "onset_of_direct_absorption_at_1_per_μm_eV": 4.88, "onset_above_band_gap_eV": 0.09, "onset_of_direct_absorption_at_10_per_μm_eV": 5.19, "direct_absorption_at_589_nm_per_μm": 0, "efficiency_of_an_ideal_solar_cell_0.5_μm_thick_by_direct_absorption_percent": 0.0}, "structure": {"cell": {"a": 6.647, "b": 20.632, "c": 18.078}, "sites": [["Cs", "4a", 0.0268, 0, 0], ["Cs", "4b", 0, 0.0892, 0.25], ["Cs", "8c", 0.0167, 0.269, 0.9028], ["Mo", "4b", 0, 0.2714, 0.25], ["Mo", "8c", 0.0095, 0.4773, 0.6468], ["Mo", "8c", 0.0589, 0.3645, 0.0968], ["P", "8c", 0.219, 0.0886, 0.7633], ["O", "4b", 0, 0.5421, 0.25], ["O", "4b", 0, 0.8812, 0.25], ["O", "8c", 0.037, 0.4512, 0.4192], ["O", "8c", 0.1208, 0.3224, 0.4515], ["O", "8c", 0.1467, 0.2976, 0.1641], ["O", "8c", 0.1687, 0.3564, 0.302], ["O", "8c", 0.1745, 0.4208, 0.6133], ["O", "8c", 0.1765, 0.2193, 0.2859], ["O", "8c", 0.1898, 0.4273, 0.1875], ["O", "8c", 0.2022, 0.0292, 0.8109], ["O", "8c", 0.2193, 0.4468, 0.8795], ["O", "8c", 0.2336, 0.1379, 0.5409]], "relaxed_in": "r²SCAN", "starting_structure": "a measured one from the Crystallography Open Database"}, "ground_state": {"method": "r²SCAN", "program": "dft", "energy_above_hull_meV_per_atom": 0, "magnetic_order": "none"}, "notes_on_the_results": {"notes": ["Every transition is moved up by 1.12 eV, which makes the least direct gap 4.80 eV, as in HSE06. That is also its band gap, to within 0.02 eV.", "The transition across r²SCAN's least direct gap, at the zone-boundary point k = (0, 1, 0), is weak: its Kane energy 2|p|²/m is 0.03 eV, as a mean over polarisations (0.01 along a, 0.00 along b and 0.08 along c). That is summed over the 2 transitions within about 0.03 eV of the lowest. The first transition at that point whose mean Kane energy is 1 eV or more lies 0.51 eV higher.", "Some polarisation reaches 1 per μm at 4.82 eV, and at 4.99 eV all of them do, a spread of 0.17 eV. By axis, it is first reached at 4.99 eV along a, 4.93 eV along b and 4.82 eV along c.", "Up to 12 eV, the mean ε₂, smoothed by 0.1 eV, has peaks of 5.6 at 5.7 eV, 1.6 at 8.0 eV, 2.9 at 9.0 eV and 3.9 at 10.6 eV."]}, "run_times": {"this_property": ["HSE06 single point with band energies (66 atoms, 5 k-points, bands at 5 k-points): 67 s on 32 vCPUs (Intel Xeon).", "r²SCAN single point with independent-particle optics (66 atoms, 20 k-points, 539 bands, k·p interpolation between the k-points): 6.2 min on 16 vCPUs (Intel Xeon).", "r²SCAN single point with independent-particle optics (66 atoms, 20 k-points, 1 k-point for the optics, 178 empty bands): 3.3 min on 16 vCPUs (Intel Xeon).", "Together these used 3.1 vCPU-hours."]}}